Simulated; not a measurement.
{"formula": "Mg2Rh3Ga2", "space_group": "C2/m", "property": "Bader charges", "method": {"name": "r²SCAN, with Bader's analysis of the density", "program": "our DFT code", "known_error": "In our tests on over 100 crystals, our DFT code's and VASP's mean charges of an element differed by 0.01 e in the median, and by about 0.3 e at most, in perchlorates, where our DFT code's match a calculation with all the electrons."}, "notes": ["Sites are numbered by element in the order of the structure's list, and are given only where an element's atoms differ by 0.05 e or more.", "A Bader charge is not an oxidation state: in a salt it's usually smaller, and in an alloy it also counts how the atoms share the space.", "Our own script averages the atoms' charges, and gives any maximum of the density on a bond between two like atoms of a non-metal or metalloid to those atoms.", "Electrons between the atoms, as in an electride, count as an atom's unless the density has a maximum there."], "values": {"mean_charges_e": {"Mg": 1.59, "Rh": -1.28, "Ga": 0.33}, "charges_of_unlike_sites_e": {"Rh1": -1.41, "Rh2": -1.22}, "mean_basin_volumes_Å3": {"Mg": 5.4, "Rh": 22.6, "Ga": 14.5}}, "structure": {"cell": {"a": 7.556, "b": 4.335, "c": 7.534, "beta": 119.22}, "sites": [["Mg", "4i", 0.3981, 0, 0.1378], ["Rh", "2a", 0, 0, 0], ["Rh", "4i", 0.1997, 0, 0.7151], ["Ga", "4i", 0.176, 0, 0.3763]], "relaxed_in": "r²SCAN", "starting_structure": "a calculated one from the Alexandria database"}, "ground_state": {"method": "r²SCAN", "program": "our DFT code", "energy_above_hull_meV_per_atom": 108, "magnetic_order": "none"}, "run_times": {"this_property": ["Our DFT code, r²SCAN single point with Bader charges (7 atoms, 980 k-points): 28 s on 16 vCPUs (Intel Xeon)."]}}